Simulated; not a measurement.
{"formula": "CdSn0.65Ge0.35As2", "space_group": "I-42d", "property": "random alloy", "of": {"alloy": "CdSn1-xGexAs2", "x": 0.35}, "method": {"name": "r²SCAN+rVV10 on a special quasirandom cell of 80 atoms, at 0 K and without the entropy of mixing; the gap is HSE06's without spin–orbit coupling, self-consistent on one k-point, plus what a dense mesh adds in the end members, and with degenerate band edges averaged", "program": "The DFT code, and icet 4.0 for the arrangement", "known_error": "In our tests on 14 alloys of tetrahedral semiconductors, the gap (with spin–orbit coupling, where that was calculated) was on average 0.2 eV narrower than the measured one (mostly at low temperature); and six alloys' interaction parameters lay on average 0.03 eV from those fitted to phase diagrams, usually above."}, "notes": ["The distances are means over each shared site's 4 nearest atoms.", "The formation energy is relative to hcp Cd, diamond Ge, grey Sn and grey As."], "values": {"band_gap_eV": 0.32, "band_gap_with_spin_orbit_eV": null, "gap_type": "direct", "valence_top_at": "Γ", "conduction_bottom_at": "Γ", "bowing_at_this_x_eV": null, "end_members_gaps_in_this_structure_eV": {"CdSnAs2": 0.27, "CdGeAs2": 0.52}, "mixing_energy_meV_per_atom": 5.1, "interaction_parameter_eV_per_shared_site": 0.089, "formation_energy_eV_per_atom": -0.159, "density_g_per_cm3": 5.63, "volume_Å3_per_atom": 26.88, "volume_above_vegards_law_percent": 0.0, "mean_nearest_neighbour_distances_Å": {"Sn–As": 2.61, "Ge–As": 2.45}}, "structure": {"cell": {"a": 6.058, "c": 11.72}, "sites": [["Cd", "4a", 0, 0, 0], [{"Sn": 0.65, "Ge": 0.35}, "4b", 0, 0, 0.5], ["As", "8d", 0.2623, 0.25, 0.125]], "relaxed_in": "r²SCAN+rVV10", "starting_structure": "one between the relaxed CdSnAs2 and CdGeAs2, both begun in the structure of CdSnAs2, which is a calculated one from the Materials Project"}, "ground_state": {"method": "r²SCAN+rVV10", "program": "dft", "energy_above_hull_meV_per_atom": 5}, "notes_on_the_results": {"notes": ["The gap with spin–orbit coupling has no value, since the coupling was calculated in r²SCAN+rVV10, whose gap is too small here, beside the coupling's strength in these elements, for its change to be carried over safely to HSE06.", "The bowing has no value, since CdSnAs2's gap is so narrow that its bands may be inverted. Taken as they stand, the gaps would give 0.18 eV.", "The structure is the supercell's average, in CdSnAs2's symmetry, and the atoms lie up to 0.19 Å from its sites. A learned potential took the relaxation's first steps, and DFT finished it."]}, "run_times": {"this_property": ["r²SCAN+rVV10 single point, 4 runs (8 atoms): from 13 s (36 k-points, spin-polarised) to 29 s (432 k-points) on 4 vCPUs (Intel Xeon), summing to 80 s.", "r²SCAN+rVV10 relaxation (8 atoms, 75 k-points, 5 steps): 15 s on 4 vCPUs (Intel Xeon).", "r²SCAN+rVV10 relaxation (8 atoms, 200 k-points, 3 steps): 16 s on 16 vCPUs (Intel Xeon).", "r²SCAN+rVV10 single point with band energies, 2 runs (8 atoms, 200 k-points): 14 s (bands at 112 k-points) and 22 s (bands at 301 k-points) on 16 vCPUs (Intel Xeon).", "r²SCAN+rVV10 single point with band energies, 5 runs: from 10 s (8 atoms, 200 k-points, bands at 3 k-points) to 3.9 min (80 atoms, 1 k-point, bands at 5 k-points) on 4 vCPUs (Intel Xeon), summing to 4.9 min.", "r²SCAN+rVV10 single point with density of states (8 atoms, 75 k-points, 600-point k-mesh for the density of states): 29 s on 4 vCPUs (Intel Xeon).", "r²SCAN+rVV10+SOC single point with density of states (8 atoms, 75 k-points, 600-point k-mesh for the density of states): 40 s on 16 vCPUs (AMD EPYC).", "r²SCAN+rVV10+SOC single point with band energies, 2 runs: 23 s (8 atoms, 75 k-points, bands at 9 k-points) and 5.3 min (80 atoms, 1 k-point, bands at 1 k-point) on 16 vCPUs (Intel Xeon).", "r²SCAN+rVV10+SOC single point with band energies, 2 runs (8 atoms, 10 k-points, bands at 2 k-points): 38 to 41 s each on 4 vCPUs (Intel Xeon).", "The learned potential PET-MAD, first guess at the structure, which DFT may not use (8 atoms): 8 s on 4 vCPUs (AMD EPYC).", "r²SCAN+rVV10 single point, 7 runs (8 atoms): from 6 s (75 k-points, light settings) to 17 s (80 k-points) on 4 vCPUs, summing to 94 s.", "r²SCAN+rVV10 relaxation, 2 runs: 5 s (8 atoms, 200 k-points, 5 steps) and 59 s (80 atoms, 2×2×2 k-mesh, 4 steps) on 16 vCPUs (AMD EPYC).", "r²SCAN+rVV10 single point with band energies, 3 runs (8 atoms, 147 k-points): from 5 s (bands at 3 k-points) to 26 s (bands at 70 k-points) on 4 vCPUs, summing to 43 s.", "The learned potential PET-MAD, relaxations of the shaken end members, with the choice of their supercell (80 atoms): 47 s on 4 vCPUs (AMD EPYC).", "HSE06 single point with band energies, 2 runs (8 atoms, 75 k-points, bands at 2 k-points): 3.0 to 3.4 min each on 4 vCPUs (Intel Xeon).", "HSE06 single point with band energies, 2 runs (8 atoms, 10 k-points, bands at 2 k-points): 39 to 40 s each on 16 vCPUs (Intel Xeon).", "icet and the learned potential PET-MAD, search for a special quasirandom structure, and its relaxation to start DFT from (80 atoms): 43 s on 4 vCPUs (AMD EPYC).", "HSE06 single point with unfolded bands (80 atoms, 1 k-point, bands at 1 k-point): 15 min on 32 vCPUs (Intel Xeon).", "HSE06 single point with unfolded bands (80 atoms, 1 k-point, bands at 1 k-point): 32 min on 60 vCPUs (Intel Xeon).", "Together these used 44 vCPU-hours.", "Of these, the runs added for a random alloy's supercell (methods run: r²SCAN+rVV10, a learned potential, HSE06, r²SCAN+rVV10+SOC) used 43 vCPU-hours.", "A calculation may also rest on runs that weren't added for it.", "Its runs, timed or not, include those on its pure end members."]}}